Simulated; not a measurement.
{"formula": "CaPd6Sn", "space_group": "P-6m2", "property": "optical response and colour of a metal", "method": {"name": "r²SCAN", "program": "dft", "known_error": "In our tests on 21 metals, its reflectance near 633 nm missed the measured one by 4 percentage points in the median, but by 19 to 28 in copper, TiN and AuAl₂, and in an earlier test by 38 in VN."}, "notes": ["The spectrum is that of independent particles, without local fields or spin–orbit coupling. The free electrons' damping isn't calculated, but taken as 0.1 eV. The transitions between bands are smeared by 0.1 eV, and their lifetimes, which would smooth peaks and dips, are left out.", "A reflectance is a flat surface's at normal incidence, and the colour is that of its mirror reflection in daylight. They and ε are means over polarisations. The film is free-standing and has that mean ε, and the sunlight is AM1.5G. The sphere is far smaller than the wavelength, and a value for a range is a mean over photon energy.", "The lowest plasmon is taken as the first energy at which ε₁ rises through zero with an ε₂ under 2, or under 5 if that zero is sharp. The strongest peak of energy loss can lie far higher. Over 8 eV ε₁ often grazes zero, so the plasmon can be many eV wide, and another zero could have counted. Its energy hasn't been tested against measurement."], "structure": {"cell": {"a": 5.756, "c": 4.6}, "sites": [["Ca", "1a", 0, 0, 0], ["Pd", "3j", 0.4999, 0.5001, 0], ["Pd", "3k", 0.8282, 0.1718, 0.5], ["Sn", "1d", "1/3", "2/3", 0.5]], "relaxed_in": "r²SCAN", "starting_structure": "a calculated one from the Alexandria database"}, "values": {"unscreened_plasma_energy_of_free_electrons_eV": 3.03, "least_unscreened_plasma_energy_over_polarisations_eV": 2.76, "polarisation_of_plasmon_and_onset": "along c", "lowest_plasmon_eV": 8.34, "interband_onset_eV": null, "reflectance_percent": {"450 nm": 50, "550 nm": 58, "633 nm": 61, "650 nm": 63}, "permittivity_at_633_nm": {"ε1": -7.7, "ε2": 18}, "interband_ε2": {"0.5 eV": 95, "0.75 eV": 53, "1 eV": 36, "1.25 eV": 32, "1.5 eV": 29, "2 eV": 17, "3 eV": 8.7, "5 eV": 5.9}, "plasmonic_quality_−ε1/ε2_at_633_nm": 0.43, "colour_CIELAB": {"L*": 81, "a*": -1, "b*": 8, "C*": 8}, "sunlight_absorbed_by_an_opaque_piece_percent": 38, "daylight_through_a_10_nm_film_percent": 28, "width_of_hyperbolic_range_eV": 0.0, "absorption_of_a_small_sphere_in_water_um2_per_um3": {"400 to 700 nm": 22, "700 to 1350 nm": 4.5}, "mean_interband_ε2_from_800_to_2500_nm": 44}, "ground_state": {"method": "r²SCAN", "program": "dft", "energy_above_hull_meV_per_atom": 36, "magnetic_order": "none"}, "notes_on_the_results": {"notes": ["The free electrons' plasma energy is 3.03 eV (2.8 across c and 3.5 along c). The plasmon is given for light polarised along c, where the crystal conducts best. That polarisation's ε₁ first rises through zero at 0.21 eV, but with an ε₂ of 300 that is too damped to count as a plasmon. The lowest zero that is sharp, or has little loss, is the plasmon at 8.34 eV.", "For light polarised along c, the ε₂ of the transitions between bands is already over 1 at 0.3 eV, the lowest energy that is looked at, so no onset is given. A clear window, in which it stays under 1 just above the plasmon, is looked for only where the plasmon lies under 5 eV.", "At 633 nm, depending on the polarisation, it reflects 63% across c and 58% along c, a contrast of 5 points.", "The absorption of a small sphere of it in water has no strong, clear peak between 0.5 and 5 eV, but rises to 69 μm² per μm³ by 5 eV. The sphere's plasmon needs ε₁ near −3.5 and a small ε₂.", "From 4.95 eV to 5.56 eV, ε₁ is negative for one polarisation and positive for another, and that is the widest of several such stretches. But to count as hyperbolic it has to be larger in size than ε₂ in both, and no such range is 0.05 eV wide. Within that stretch it comes nearest at 5.08 eV, where ε is −0.49 + 6.1i across c and 0.45 + 5.5i along c."]}, "run_times": {"this_property": ["r²SCAN single point with independent-particle optics (8 atoms, 640 k-points, 142 bands, k·p interpolation between the k-points): 2.0 min on 4 vCPUs (AMD EPYC)."]}}